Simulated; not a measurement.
{"subject": "Diffusion of one Rh adatom at a close-packed step of W(110)", "series": ["Adatoms at a close-packed step of W(110), in which the adatom changes", "Rh adatoms at a close-packed step of metals' bcc (110) faces, in which the substrate's metal changes"], "substrate": "The cell has W₈₀ and one adatom, in 10.95 × 11.83 Å at 90°, and is 24.8 Å high. It was cut from the bcc crystal (a = 3.162 Å in r²SCAN+rVV10), with close-packed rows along x, and its lowest 40 atoms are held. The slab is the vicinal (5 4 1) face, whose straight steps have no kinks and lie only four or five rows apart. The clean slab was relaxed in each semilocal method, also from one random shake, which found nothing lower by over 0.02 eV. No other reconstruction was tried, whatever the real face does.", "method": {"r²SCAN+rVV10": "Plane-wave PAW in the DFT code, with a cutoff of 450 eV (the middle of a smooth one), 3 × 3 k-points centred on Γ, Gaussian smearing of 0.15 eV extrapolated to zero, and a dipole correction. Spin is collinear, with a free moment. Each site and saddle is converged to 0.03 eV/Å on DFT's own forces, and each saddle's DFT curvature along its path is negative or nearly zero, unless a doubt says otherwise. Forces had an SCF tolerance of 1e-6 eV an atom, which is looser than the default. Each energy had the default, and the program's search for lower electronic states. In a magnetic slab that search keeps the order of the slab's moments.", "PBEsol": "Converged in the same way at its own lattice constant (-0.2%), with a cutoff of 420 eV. Its points began at r²SCAN+rVV10's, and it had no search of its own for other sites or paths.", "RPBE": "Converged in the same way at its own lattice constant (+1.1%), with a cutoff of 420 eV. Its points began at r²SCAN+rVV10's, and it had no search of its own for other sites or paths.", "search": "The learned potential PET-MAD-S v1.6.0 and then PET-OMAD-S v1.0.0, corrected to this case's 36 r²SCAN+rVV10 points, proposed the structures. From 26 unlike places it found 4 sites and traced 5 paths between sites, and 1 exchange with one surface atom, of which DFT followed the lowest if it came within about 0.6 eV of the hops. Every energy here is DFT's, but which sites a saddle joins, and the stability of each point in other directions, rest on that corrected potential.", "left_out": "The energies have no zero-point or thermal part, and no spin–orbit coupling. The cell is neutral, and the surface has no defects but those named."}, "known_errors": ["Against 5 measured barriers along steps, r²SCAN+rVV10's median error is 35% (0.27 eV), and against 10 measured Ehrlich–Schwoebel barriers it is 0.15 eV (120% of their mean size), with 0.68 eV the worst. PBEsol's are 39% and 136%, and RPBE's 30% and 98%. Always guessing the median measured value would err by 18% and 0.05 eV (44%), so both miss our marks. It was noticed afterwards that one measured descent probably counts from a trap at the step's brink. Counted so, r²SCAN+rVV10's median error falls to 0.10 eV (85%), which still misses. Real steps have kinks, at which descent can be easier. On flat faces, mostly of metals, r²SCAN+rVV10's barriers have a median error of 26% against 87 measurements, which misses our mark of 20%.", "Against 26 measured adsorption energies of metal atoms, nearly all on metals, r²SCAN+rVV10's median error is 26% (0.53 eV; always guessing the measured median gives 15%), and it binds too strongly in 21. That misses our mark of 10%.", "A harder search from other starts, begun on another potential, was made for 7 random cases of this sort (1 slower one had not ended, and may do worse). It changed none of 27 barriers by over 0.03 eV, and 1 more had a value in only one of the searches. Rearranged structures are only met by chance, and it met one over 0.1 eV below the usual search's lowest in none of those cases.", "In 4 random cases at steps, one more layer with a finer k-mesh and more vacuum changed barriers by a mean of 0.02 eV (4% of their mean size) and at most 0.05 eV, and adsorption energies by a mean of 0.01 eV (1% or less of their mean size) and at most 0.01 eV. It changed one case's Ehrlich–Schwoebel barriers by more, from +0.09 to -0.06 eV by a hop, and from -0.07 to -0.16 by exchange. Wider terraces weren't tried. "], "meanings": "An adsorption energy is from the clean slab and the free atom, and is negative where the atom binds. The terrace's hop runs along the step, between the first and second rows behind the edge's own. A barrier for descending counts from the lowest site at the brink, or from the terrace's if the brink has none. An Ehrlich–Schwoebel barrier is the descent's saddle less that of the terrace's hop. In an exchange the adatom takes the place of an atom of the edge, and pushes it out to the step's foot. Exchange on the terrace and along the foot isn't covered, though on some (100) faces it is the terrace's easier move.", "doubts": ["Some of these results are doubtful; see the notes after them."], "energies_eV": {"barrier for hopping on the terrace": {"r²SCAN+rVV10": 0.838, "PBEsol": 0.825, "RPBE": 0.754}, "barrier for hopping along the step's foot": {"r²SCAN+rVV10": 0.574, "PBEsol": 0.548, "RPBE": 0.483}, "barrier for descending by a hop": {"r²SCAN+rVV10": 1.256, "PBEsol": 1.235, "RPBE": 1.062}, "Ehrlich–Schwoebel barrier, by a hop": {"r²SCAN+rVV10": 0.69, "PBEsol": 0.663, "RPBE": 0.534}, "barrier for descending by exchange": {"r²SCAN+rVV10": 1.689, "PBEsol": 1.562, "RPBE": 1.588}, "Ehrlich–Schwoebel barrier, by exchange": {"r²SCAN+rVV10": 1.123, "PBEsol": 0.99, "RPBE": 1.06}, "energy at the step's foot, from the terrace": {"r²SCAN+rVV10": -0.134, "PBEsol": -0.188, "RPBE": -0.02}, "adsorption energy at the step's foot": {"r²SCAN+rVV10": -6.506, "PBEsol": -7.335, "RPBE": -5.828}}, "agreement_between_methods": ["The barrier for hopping along the step's foot spans 0.091 eV among these 3 methods, or 17% of their mean size.", "The adsorption energy at the step's foot spans 1.507 eV among these 3 methods, or 23% of their mean size.", "Of descent by a hop and descent by exchange, descent by a hop is lower in r²SCAN+rVV10, PBEsol and RPBE.", "They agree on the sign of each energy that more than one of them gives."], "rates_per_second": {"about": "At 25, 100, 250 and 400 °C, for crossing one copy of that saddle from the site that its barrier counts from, by transition-state theory with no tunnelling or recrossing. Every method takes r²SCAN+rVV10's prefactors, which treat the adatom alone, on a held slab, as a quantum harmonic oscillator. The prefactors haven't been checked against measurements, and an error of 0.1 eV in a barrier changes a rate 49-fold at 25 °C and 5.6-fold at 400 °C.", "hopping on the terrace": {"prefactor": "1.6e12, 1.6e12, 1.6e12, 1.6e12 (from vibrations of 1.5, 3.6 and 6.6 THz at the site, and 3.3 and 6.6 THz across the saddle)", "r²SCAN+rVV10": "1.1e-2, 7.6e0, 1.3e4, 8.4e5", "PBEsol": "1.8e-2, 1.1e1, 1.8e4, 1.0e6", "RPBE": "2.8e-1, 1.0e2, 8.6e4, 3.6e6", "fastest_over_slowest": "26, 14, 6.4, 4.3"}, "hopping along the step's foot": {"prefactor": "3.1e12, 3.1e12, 3.1e12, 3.1e12 (from vibrations of 2.4, 2.9 and 5.4 THz at the site, and 2.1 and 5.6 THz across the saddle)", "r²SCAN+rVV10": "6.2e2, 5.5e4, 9.2e6, 1.6e8", "PBEsol": "1.7e3, 1.2e5, 1.6e7, 2.5e8", "RPBE": "2.2e4, 9.4e5, 6.9e7, 7.6e8", "fastest_over_slowest": "35, 17, 7.5, 4.8"}, "descending by a hop": {"prefactor": "1.6e12, 1.6e12, 1.6e12, 1.6e12 (from vibrations of 1.6, 3.4 and 6.5 THz at the site, and 3.3 and 6.6 THz across the saddle)", "r²SCAN+rVV10": "9.5e-10, 1.8e-5, 1.3e0, 6.4e2", "PBEsol": "2.2e-9, 3.4e-5, 2.0e0, 9.2e2", "RPBE": "1.8e-6, 7.3e-3, 9.5e1, 1.8e4", "fastest_over_slowest": "1.9e3, 4.2e2, 74, 28"}, "descending by exchange": {"prefactor": "1.6e12, 1.6e12, 1.6e12, 1.6e12 (assumed to be that for hopping on the terrace, so these rates may be tenfold off or more)", "r²SCAN+rVV10": "4.4e-17, 2.4e-11, 8.4e-5, 3.6e-1", "PBEsol": "6.2e-15, 1.3e-9, 1.4e-3, 3.2e0", "RPBE": "2.3e-15, 5.6e-10, 7.9e-4, 2.0e0", "fastest_over_slowest": "1.4e2, 52, 17, 8.9"}}, "sites_and_saddles_in_r²SCAN+rVV10": {"terrace site": {"nearest_neighbours_A": "1 W at 2.43, 1 W at 2.44, 1 W at 2.86, 1 W at 2.89", "distance_beyond_the_edge's_row_A": -3.75, "height_over_the_edge's_row_A": 1.94, "most_displaced_atom_of_the_slab": "W, by 0.07 Å", "adatom's_Bader_charge_e": -0.67, "adatom's_Hirshfeld_moment_muB": 0.0, "change_in_the_work_function_eV": -0.28, "atoms_around_the_adatom_A": "Rh 0.00 0.00 0.00; W -0.94 -1.61 -1.55; W 0.91 0.97 -2.04; W 1.83 -1.56 -1.54; W -1.85 0.92 -2.01; W -0.04 -0.76 -3.94"}, "saddle on the terrace": {"energy_over_the_terrace_site_eV": 0.838, "nearest_neighbours_A": "1 W at 2.39, 1 W at 2.40", "distance_beyond_the_edge's_row_A": -3.76, "height_over_the_edge's_row_A": 2.0, "most_displaced_atom_of_the_slab": "W, by 0.09 Å", "adatom's_Bader_charge_e": -0.59, "adatom's_Hirshfeld_moment_muB": 0.0, "change_in_the_work_function_eV": -0.22, "adatom's_rough_share_of_the_motion_along_the_path": 0.94, "atoms_around_the_adatom_A": "Rh 0.00 0.00 0.00; W -0.51 0.97 -2.12; W 0.47 -1.69 -1.64; W 2.24 0.90 -2.07; W -2.27 -1.58 -1.60; W 3.20 -1.61 -1.63; W -3.22 0.92 -2.10"}, "site at the brink": {"energy_over_the_terrace_site_eV": 0.272, "nearest_neighbours_A": "1 W at 2.45, 1 W at 2.46, 1 W at 2.82, 1 W at 2.87", "distance_beyond_the_edge's_row_A": -1.2, "height_over_the_edge's_row_A": 1.91, "most_displaced_atom_of_the_slab": "W, by 0.07 Å", "adatom's_Bader_charge_e": -0.68, "adatom's_Hirshfeld_moment_muB": 0.0, "change_in_the_work_function_eV": -0.23, "atoms_around_the_adatom_A": "Rh 0.00 0.00 0.00; W 0.98 0.99 -2.01; W -0.92 -1.59 -1.64; W -1.77 0.93 -1.98; W 1.86 -1.49 -1.61; W -0.03 -0.78 -3.91"}, "saddle of the descent by a hop": {"energy_over_the_terrace_site_eV": 1.528, "nearest_neighbours_A": "1 W at 2.38, 1 W at 2.39", "distance_beyond_the_edge's_row_A": 0.91, "height_over_the_edge's_row_A": 1.74, "most_displaced_atom_of_the_slab": "W, by 0.08 Å", "adatom's_Bader_charge_e": -0.56, "adatom's_Hirshfeld_moment_muB": -0.02, "cell's_moment_muB": 0.1, "change_in_the_work_function_eV": -0.15, "adatom's_rough_share_of_the_motion_along_the_path": 0.97, "atoms_around_the_adatom_A": "Rh 0.00 0.00 0.00; W 1.40 0.56 -1.84; W -1.44 0.55 -1.82; W 0.40 3.03 -2.27; W 0.34 -1.24 -3.60; W -0.54 1.32 -4.15"}, "saddle of the descent by exchange": {"energy_over_the_terrace_site_eV": 1.962, "nearest_neighbours_A": "1 W at 2.44, 1 W at 2.52, 1 W at 2.62, 1 W at 2.87", "distance_beyond_the_edge's_row_A": -0.78, "height_over_the_edge's_row_A": 1.33, "most_displaced_atom_of_the_slab": "W, by 1.24 Å, with its neighbours 1 Rh at 2.44, 1 W at 2.45, 1 W at 2.53, 1 W at 2.82 Å", "adatom's_Bader_charge_e": -0.75, "adatom's_Hirshfeld_moment_muB": 0.22, "cell's_moment_muB": 0.47, "change_in_the_work_function_eV": -0.12, "adatom's_rough_share_of_the_motion_along_the_path": 0.37, "atoms_around_the_adatom_A": "Rh 0.00 0.00 0.00; W -0.08 -2.22 -1.01; W -1.31 1.48 -1.56; W 1.48 1.50 -1.54; W 2.45 -0.97 -1.14; W -3.01 -1.00 -1.18; W 0.47 -0.32 -3.35; W -2.24 -0.25 -3.44"}, "site at the step's foot": {"energy_over_the_terrace_site_eV": -0.134, "nearest_neighbours_A": "1 W at 2.47, 1 W at 2.57, 1 W at 2.67, 1 W at 2.82", "distance_beyond_the_edge's_row_A": 2.58, "height_over_the_edge's_row_A": -0.15, "most_displaced_atom_of_the_slab": "W, by 0.09 Å", "adatom's_Bader_charge_e": -0.7, "adatom's_Hirshfeld_moment_muB": 0.01, "change_in_the_work_function_eV": -0.04, "atoms_around_the_adatom_A": "Rh 0.00 0.00 0.00; W 1.03 0.77 -2.11; W -0.85 -1.80 -1.62; W -0.79 2.54 -0.31; W -1.79 0.74 -2.06; W 1.90 -1.76 -1.65; W 1.97 2.53 -0.33; W 0.05 -0.92 -4.04"}, "saddle along the step's foot": {"energy_over_the_terrace_site_eV": 0.439, "nearest_neighbours_A": "1 W at 2.46, 1 W at 2.59, 1 W at 2.60", "distance_beyond_the_edge's_row_A": 2.57, "height_over_the_edge's_row_A": -0.01, "most_displaced_atom_of_the_slab": "W, by 0.11 Å", "adatom's_Bader_charge_e": -0.6, "adatom's_Hirshfeld_moment_muB": 0.0, "change_in_the_work_function_eV": -0.03, "adatom's_rough_share_of_the_motion_along_the_path": 0.92, "atoms_around_the_adatom_A": "Rh 0.00 0.00 0.00; W -0.38 0.73 -2.32; W 0.58 -1.80 -1.77; W 0.66 2.47 -0.48; W -2.09 2.48 -0.47; W -2.15 -1.81 -1.79; W 2.40 0.71 -2.21; W -3.10 0.71 -2.21"}}, "clean_surface": {"work_function_eV": {"r²SCAN+rVV10": 4.75, "PBEsol": 4.71, "RPBE": 4.47}, "largest_Hirshfeld_moment_of_an_atom_muB": {"r²SCAN+rVV10": 0.26, "PBEsol": 0.0, "RPBE": 0.0}}, "free_atom": {"moment_muB": {"r²SCAN+rVV10": 3.0, "PBEsol": 3.0, "RPBE": 3.0}}, "notes_on_the_results": {"doubts": ["The clean slab is magnetic in r²SCAN+rVV10 (up to 0.26 μB on an atom), but not in PBEsol and RPBE. That magnetism may be an error of the functional, which its values then carry."]}, "run_times": ["r²SCAN+rVV10 relaxation of a bulk metal in the DFT code (1 atoms): 9 s on 8 vCPUs (AMD EPYC).", "r²SCAN+rVV10 relaxation of a clean slab (80 atoms): 2,432 s on 16 vCPUs (AMD EPYC).", "search for sites and paths on the learned potential PET-MAD-S v1.6.0 (81 atoms): 313 s on 8 vCPUs (AMD EPYC).", "r²SCAN+rVV10 single points that steer the search in the DFT code, 7 runs (81 atoms): 87 to 2,573 s each on 16 vCPUs (AMD EPYC, AMD EPYC 9755, Intel Xeon).", "search for sites and paths on the learned potential PET-OMAD-S v1.0.0, corrected to the DFT points so far, 3 runs (81 atoms): 113 to 558 s each on 8 vCPUs (AMD EPYC, Intel Xeon).", "r²SCAN+rVV10 points that settle a minimum, and its search for lower states, in the DFT code, 3 runs (81 atoms): 3,949 to 4,765 s each on 16 vCPUs (AMD EPYC 9755, Intel Xeon 6975P-C).", "r²SCAN+rVV10 points that settle a saddle, and its search for lower states, in the DFT code, 4 runs (81 atoms): 3,199 to 7,816 s each on 16 vCPUs (Intel Xeon, Intel Xeon 6975P-C).", "r²SCAN+rVV10 single point of a clean slab, with the search for lower states, in the DFT code (80 atoms): 2,978 s on 16 vCPUs (AMD EPYC).", "r²SCAN+rVV10 states of a free atom in the DFT code (1 atoms): 35 s on 8 vCPUs (AMD EPYC).", "r²SCAN+rVV10 single points for the adatom's vibrations in the DFT code, 6 runs (81 atoms): 962 to 2,225 s each on 16 vCPUs (AMD EPYC, Intel Xeon, Intel Xeon 6975P-C).", "PBEsol relaxation of a bulk metal in the DFT code (1 atoms): 8 s on 8 vCPUs (AMD EPYC).", "PBEsol relaxation of a clean slab, 2 runs (80 atoms): 50 to 360 s each on 16 vCPUs (AMD EPYC).", "PBEsol single point of a clean slab, with the search for lower states, in the DFT code (80 atoms): 309 s on 16 vCPUs (AMD EPYC).", "PBEsol states of a free atom in the DFT code (1 atoms): 15 s on 8 vCPUs (AMD EPYC).", "PBEsol points that settle a minimum, and its search for lower states, in the DFT code, 3 runs (81 atoms): 562 to 1,069 s each on 16 vCPUs (AMD EPYC 9755, Intel Xeon 6975P-C).", "PBEsol points that settle a saddle, and its search for lower states, in the DFT code, 4 runs (81 atoms): 690 to 1,273 s each on 16 vCPUs (AMD EPYC, AMD EPYC 9755, Intel Xeon 6975P-C).", "RPBE relaxation of a bulk metal in the DFT code (1 atoms): 7 s on 8 vCPUs (AMD EPYC).", "RPBE relaxation of a clean slab, 2 runs (80 atoms): 54 to 325 s each on 16 vCPUs (AMD EPYC).", "RPBE single point of a clean slab, with the search for lower states, in the DFT code (80 atoms): 349 s on 16 vCPUs (AMD EPYC).", "RPBE states of a free atom in the DFT code (1 atoms): 13 s on 8 vCPUs (AMD EPYC).", "RPBE points that settle a minimum, and its search for lower states, in the DFT code, 3 runs (81 atoms): 601 to 1,591 s each on 16 vCPUs (AMD EPYC, AMD EPYC 9755, Intel Xeon Platinum 8488C).", "RPBE points that settle a saddle, and its search for lower states, in the DFT code, 4 runs (81 atoms): 1,272 to 1,836 s each on 16 vCPUs (AMD EPYC 9755, Intel Xeon)."]}